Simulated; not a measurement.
{"formula": "Ca3Th2PuP6", "space_group": "C2/m", "property": "altermagnetism and spin splitting", "method": {"name": "r²SCAN+rVV10", "program": "dft", "known_error": "Its classing of a given order agreed with a second analysis for all 137 antiferromagnets in our tests, so it is as sure as the calculated order and structure."}, "notes": ["These values belong to the calculated collinear order, which may well not be the real one, and another order would have others.", "In the calculated order, spins are opposed in all of the Pu–Pu pairs at 7.10 Å and in none at 7.18 Å. The real crystal's pattern can be another.", "The values leave out spin–orbit coupling.", "The remaining notes are on the crystal's structure and ground state.", "A partly filled 5f shell has several states in r²SCAN, and a calculation can end in one that is up to 0.1 eV per atom above the lowest, with another gap and another ranking of the magnetic orders.", "The moments on plutonium are the spins alone, without the orbital moment, which opposes the spin and is usually as large or larger. The real moments on plutonium, and their order, may be quite different, or they may vanish. With five 5f electrons plutonium's real moment is about 1 μB at most, and with six it is zero, so a larger spin here doesn't mean a larger real moment.", "With spin–orbit coupling a gap in r²SCAN+rVV10 is usually too narrow, so it needn't be nearer the real one than the gap without.", "r²SCAN+rVV10 can choose the wrong magnetic order, or give one to a crystal that really has none."], "caution": "The crystal's structure or ground state is in some doubt; see the notes after the results.", "structure": {"cell": {"a": 7.193, "b": 12.429, "c": 7.102, "beta": 109.63}, "sites": [["Ca", "2a", 0, 0, 0], ["Ca", "4g", 0, 0.3326, 0], ["Th", "4h", 0, 0.1661, 0.5], ["Pu", "2d", 0, 0.5, 0.5], ["P", "4i", 0.252, 0, 0.7366], ["P", "8j", 0.2424, 0.337, 0.7369]], "relaxed_in": "r²SCAN+rVV10", "starting_structure": "a calculated one from the Alexandria database"}, "values": {"is_altermagnet": false, "largest_spin_moment_within_a_sphere_μB": 4.25}, "ground_state": {"method": "r²SCAN+rVV10", "program": "dft", "energy_above_hull_meV_per_atom": 12, "magnetic_order": "antiferromagnetic"}, "notes_on_the_results": {"notes": ["It isn't an altermagnet, since a translation takes one spin's atoms to the other's, which makes the two spins' bands the same at every k-point. None of the orders that were searched is one.", "The remaining notes are on the crystal's structure and ground state.", "In r²SCAN+rVV10, a gap as narrow as this crystal's is often half the real one, or less."]}}